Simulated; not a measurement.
{"formula": "CaYCuS3", "space_group": "Cmcm", "property": "Bader charges", "method": {"name": "r²SCAN, with Bader's analysis of the density", "program": "our DFT code", "known_error": "In our tests on over 100 crystals, our DFT code's and VASP's mean charges of an element differed by 0.01 e in the median, and by about 0.3 e at most, in perchlorates, where our DFT code's match a calculation with all the electrons."}, "notes": ["A Bader charge is not an oxidation state: in a salt it's usually smaller, and in an alloy it also counts how the atoms share the space.", "Our own script averages the atoms' charges, and gives any maximum of the density on a bond between two like atoms of a non-metal or metalloid to those atoms.", "The remaining notes are on the crystal's structure and ground state.", "r²SCAN puts Cu's and Ag's filled d levels too high, so such a compound's gap is typically 0.6 to 1.1 eV too narrow, and can close."], "structure": {"cell": {"a": 3.844, "b": 12.569, "c": 10.254}, "sites": [["Ca", "4c", 0, 0.246, 0.25], ["Y", "4a", 0, 0, 0], ["Cu", "4c", 0, 0.5231, 0.25], ["S", "4c", 0, 0.9144, 0.25], ["S", "8f", 0, 0.3599, 0.5764]], "relaxed_in": "r²SCAN", "starting_structure": "a calculated one, made by putting other elements into a structure from the Materials Project or the Crystallography Open Database and relaxing it with the learned potential PET-OMat"}, "values": {"mean_charges_e": {"Ca": 1.55, "Y": 1.99, "Cu": 0.37, "S": -1.31}, "mean_basin_volumes_Å3": {"Ca": 13.9, "Y": 14.0, "Cu": 13.1, "S": 27.6}}, "ground_state": {"method": "r²SCAN", "program": "our DFT code", "energy_above_hull_meV_per_atom": 0, "magnetic_order": "none"}, "run_times": {"this_property": ["Our DFT code, r²SCAN single point with Bader charges (12 atoms, 180 k-points): 23 s on 4 vCPUs (AMD EPYC)."]}}